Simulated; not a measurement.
{"formula": "K2TlVTe4", "space_group": "I-42m", "property": "relaxed structure and formation energy", "method": {"name": "r²SCAN+rVV10", "program": "our DFT code"}, "notes": ["A learned potential took the relaxation's first steps, and DFT finished it. No distortion of lower symmetry was looked for, except any that an order of spins or orbitals brings, so the crystal may be unstable against one.", "The values with spin–orbit coupling rest on a further run, with no atom moved. All the others leave it out. In our tests on six compounds, our DFT code and VASP differed by 0.01 eV per atom on average in the coupling's effect on the formation energy.", "The hull is built from a list of measured and predicted phases of these elements, in the same method. Most of those were relaxed by a learned potential and then loosely by DFT, which in a few left the potential's cell as it was.", "In our tests the cohesive energies of 22 transition metals missed by 0.4 eV per atom on average, and a compound carries its elements' errors in proportion.", "Without spin–orbit coupling, which lowers free atoms of Tl, Pb, Bi and Po, the cohesive energy is too high.", "The formation energy is relative to bcc K, hcp Tl, bcc V and trigonal Te.", "Our list of phases has no other structure of this formula, so none was compared.", "Without spin–orbit coupling, a narrow gap in r²SCAN+rVV10 of a compound of Sb, Te, Hg or Tl can be too wide as well as too narrow.", "With spin–orbit coupling a gap in r²SCAN+rVV10 is usually too narrow, so it needn't be nearer the real one than the gap without."], "values": {"formation_energy_eV_per_atom": -0.709, "energy_above_hull_meV_per_atom": 47, "cohesive_energy_eV_per_atom": 3.1, "band_gap_eV": 0.87, "gap_is_direct": true, "least_direct_gap_eV": 0.87, "density_g_per_cm3": 4.96, "volume_Å3_per_atom": 35.32, "magnetic_order": "none", "formation_energy_with_spin_orbit_eV_per_atom": -0.694, "band_gap_with_spin_orbit_eV": 0.77, "least_direct_gap_with_spin_orbit_eV": 0.77, "dimensions_of_bonding": 3, "is_polar": false, "nearest_neighbours_Å": {"V–Te": 2.51, "Tl–Te": 3.21, "K–Te": 3.47}, "neighbours": {"K": "8 Te (4 at 3.47 and 4 at 4.00 Å) [KTe₈ triangular dodecahedron]", "Tl": "4 Te at 3.21 Å [TlTe₄, with angles of 76 and 128°]", "V": "4 Te at 2.51 Å [VTe₄ tetrahedron, angles 104 to 112°]", "Te": "1 V at 2.51 Å, 1 Tl at 3.21 Å and 4 K (2 at 3.47 and 2 at 4.00 Å)"}, "lowest_mixture_of_other_formulas": [{"formula": "VTe2", "space_group": "Pa-3", "share_of_atoms": 0.375, "formation_energy_eV_per_atom": -0.547, "structure_is_by_analogy": true}, {"formula": "K8TlTe6", "space_group": "I-42m", "share_of_atoms": 0.375, "formation_energy_eV_per_atom": -1.06, "structure_is_by_analogy": true}, {"formula": "Tl2Te", "space_group": "C2/c", "share_of_atoms": 0.15, "formation_energy_eV_per_atom": -0.342, "structure_is_from": "the Materials Project"}, {"formula": "K2Te2", "space_group": "Pbam", "share_of_atoms": 0.1, "formation_energy_eV_per_atom": -1.014, "structure_is_by_analogy": true}], "energy_above_that_mixture_meV_per_atom": 47}, "structure": {"cell": {"a": 8.345, "c": 8.116}, "sites": [["K", "4c", 0, 0.5, 0], ["Tl", "2a", 0, 0, 0], ["V", "2b", 0, 0, 0.5], ["Te", "8i", 0.1679, 0.1679, 0.3104]], "relaxed_in": "r²SCAN+rVV10", "before_relaxation": {"source": "a calculated one from the Alexandria database", "space_group": "I-42m", "cell": {"a": 8.529, "c": 8.253}, "sites": [["K", "4c", 0, 0.5, 0], ["Tl", "2a", 0, 0, 0], ["V", "2b", 0, 0, 0.5], ["Te", "8i", 0.1655, 0.1655, 0.3125]]}}, "notes_on_the_results": {"notes": ["Through its 4 Te, Tl shares edges with 2 V. Through its 4 Te, V shares edges with 2 Tl. That count leaves out K.", "No lower state came from starting with parallel spins.", "The band gap is direct, at the zone-boundary point k = (1, 0, 0). Here k is in the reciprocal axes of the conventional cell."], "on_the_method": {"known_error": "On compounds with a large volume per atom in our tests, it missed measured formation enthalpies by 0.06 eV per atom and volumes by 1.7% on average. Its competing phases and elements may have used any of our builds. Put on one zero, their energies agreed within 0.13 meV per atom in nine of ten, but about one magnetic run in fifty ended in another state."}}, "run_times": {"relaxation_and_ground_state": ["The learned potential PET-OMat, first guess at the structure, which DFT may not use (8 atoms): 11 s on 4 vCPUs (AMD EPYC).", "Our DFT code, r²SCAN+rVV10 single point, 5 runs (8 atoms): from 8 s (45 k-points, light settings) to 19 s (6×6×6 k-mesh) on 4 vCPUs (Intel Xeon), summing to 63 s.", "Our DFT code, r²SCAN+rVV10 relaxation (8 atoms, 4×4×4 k-mesh, 5 steps): 20 s on 4 vCPUs (Intel Xeon).", "Our DFT code, r²SCAN+rVV10 relaxation (8 atoms, 192 k-points, 4 steps): 14 s on 16 vCPUs (Intel Xeon).", "Our DFT code, r²SCAN+rVV10 single point with band energies (8 atoms, 5×5×5 k-mesh, bands at 59 k-points): 17 s on 16 vCPUs (Intel Xeon).", "Our DFT code, r²SCAN+rVV10 single point with band energies (8 atoms, 5×5×5 k-mesh, bands at 3 k-points): 17 s on 4 vCPUs (Intel Xeon).", "Our DFT code, r²SCAN+rVV10+SOC single point with band energies, 2 runs (8 atoms, 45 k-points): 7 s (bands at 8 k-points) and 14 s (with a search for the band edges over many further k-points) on 16 vCPUs.", "Together these used 21 vCPU-minutes."]}}